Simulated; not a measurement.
{"series": "on amorphous SiO₂ with 4.1 OH per nm²: first ZrL₄ binds at O–H and loses L as HL; and in this step the grafted group loses L as HL to another O–H", "what_changes": "the ligand L", "about": "These values are gathered from the members' own records, and the series may have further members that aren't given here. A pair of members is compared in the methods that have both. The methods disagree on it if two put it in opposite orders, each by more than any stated margin, and it's otherwise too close to tell if one is within that margin. Signs are counted likewise. A percentage is null where the mean size is within the margin. Agreement between methods doesn't show that they're right.", "quantities": [{"quantity": "the barrier from the lowest earlier minimum on the surface to the saddle, in eV", "methods_and_checks": [{"for": ["Cl"], "about": "Plane-wave PAW DFT on slabs in the DFT code, with no zero-point terms. A learned potential proposed the structures, r²SCAN+rVV10 converged them, and any other method is a single point on those. This sort of step missed our check against measurements. Against 4 measured apparent activation energies, of silanes with silica's OH and of water with Al–CH₃, with zero-point terms added, r²SCAN+rVV10 was off by 0.27 eV on average (31% of their mean size), and too low in 2. On the same structures the error was 0.26 eV (30%) in HSE06-D3(BJ), 0.28 eV (33%) in rev-vdW-DF2, 0.48 eV (56%) in RPBE. Of 5 differences over 0.3 eV between those cases, r²SCAN+rVV10 had the right sign in 3, and was off by 0.45 eV (55%) on average. One reference was measured in supercritical CO₂, and one is our slope through two measured rates. No barrier of a metal precursor, or on a nitride, was checked. As a rough test of energies, one molecule's ligand exchanges in r²SCAN+rVV10 released this share of a whole cycle's measured heat, which includes the film's condensation: 72% for Al₂O₃. RPBE has no dispersion term, so can put a state that dispersion binds, as it does a large adsorbed molecule, far too high. The methods' agreement is therefore also counted without it. A value “on a cluster” is a hybrid's on the slab, corrected to the named method on a cluster that is cut from it, and so isn't independent of that hybrid's."}, {"for": ["NEtMe", "NMe₂"], "about": "Plane-wave PAW DFT on slabs in the DFT code, with no zero-point terms. A learned potential proposed the structures, r²SCAN+rVV10 converged them, and any other method is a single point on those. This sort of step missed our check against measurements. Against 4 measured apparent activation energies, of silanes with silica's OH and of water with Al–CH₃, with zero-point terms added, r²SCAN+rVV10 was off by 0.27 eV on average (31% of their mean size), and too low in 2. On the same structures the error was 0.26 eV (30%) in HSE06-D3(BJ), 0.28 eV (33%) in rev-vdW-DF2, 0.48 eV (56%) in RPBE. Of 5 differences over 0.3 eV between those cases, r²SCAN+rVV10 had the right sign in 3, and was off by 0.45 eV (55%) on average. One reference was measured in supercritical CO₂, and one is our slope through two measured rates. No barrier of a metal precursor, or on a nitride, was checked. As a rough test of energies, one molecule's ligand exchanges in r²SCAN+rVV10 released this share of a whole cycle's measured heat, which includes the film's condensation: 72% for Al₂O₃. RPBE has no dispersion term, so can put a state that dispersion binds, as it does a large adsorbed molecule, far too high. The methods' agreement is therefore also counted without it."}], "members": [{"member": "Cl", "note": "Its own record lists a doubt. Its first exchange was kept to paired silanols, and so may be at another site than that exchange's own record has. Its path starts with a bond already parted, so its barrier may be only a later part's. It lies at whichever site of one amorphous patch its own search chose, so a difference from another member can be that of their sites. Its saddle is very loose, or another motion's.", "r²SCAN+rVV10": 0.54, "CCSD(T) on a cluster": 0.57, "HSE06-D3(BJ)": 0.51, "rev-vdW-DF2": 0.45, "RPBE": 0.32, "ωB97M-V": 0.57}, {"member": "NEtMe", "note": "Its own record lists a doubt. Its step draws two distant sites together, and its energies may be far lower at a closer pair. Its first exchange was kept to paired silanols, and so may be at another site than that exchange's own record has. It lies at whichever site of one amorphous patch its own search chose, so a difference from another member can be that of their sites.", "r²SCAN+rVV10": 0.2, "HSE06-D3(BJ)": 0.21, "rev-vdW-DF2": 0.18, "RPBE": 0.27, "ωB97M-V": 0.29}, {"member": "NMe₂", "note": "Its own record lists a doubt. Its step draws two distant sites together, and its energies may be far lower at a closer pair. Its first exchange was kept to paired silanols, and so may be at another site than that exchange's own record has. It lies at whichever site of one amorphous patch its own search chose, so a difference from another member can be that of their sites.", "r²SCAN+rVV10": 0.1, "HSE06-D3(BJ)": 0.16, "rev-vdW-DF2": 0.12, "RPBE": 0.31, "ωB97M-V": 0.19}], "agreement": {"margin": 0.03, "all methods but CCSD(T) on a cluster and RPBE": {"on_each_member's_sign": {"agree": 3, "disagree": 0}, "on_each_pair's_order": {"agree": 3, "disagree": 0}}, "all methods": {"on_each_member's_sign": {"agree": 3, "disagree": 0}, "on_each_pair's_order": {"agree": 1, "disagree": 1, "too_close_to_tell": 1}}, "HSE06-D3(BJ) against r²SCAN+rVV10": {"on_each_member's_sign": {"agree": 3, "disagree": 0}, "on_each_pair's_order": {"agree": 3, "disagree": 0}, "mean_difference": 0.0133, "mean_absolute_difference_as_percent_of_the_mean_size": 11.9, "mean_absolute_difference_in_changes_between_members_as_percent_of_their_mean_size": 20.5}, "rev-vdW-DF2 against r²SCAN+rVV10": {"on_each_member's_sign": {"agree": 3, "disagree": 0}, "on_each_pair's_order": {"agree": 3, "disagree": 0}, "mean_difference": -0.03, "mean_absolute_difference_as_percent_of_the_mean_size": 15.5, "mean_absolute_difference_in_changes_between_members_as_percent_of_their_mean_size": 25.0}, "ωB97M-V against r²SCAN+rVV10": {"on_each_member's_sign": {"agree": 3, "disagree": 0}, "on_each_pair's_order": {"agree": 3, "disagree": 0}, "mean_difference": 0.07, "mean_absolute_difference_as_percent_of_the_mean_size": 25.0, "mean_absolute_difference_in_changes_between_members_as_percent_of_their_mean_size": 13.6}, "RPBE against r²SCAN+rVV10": {"on_each_member's_sign": {"agree": 3, "disagree": 0}, "on_each_pair's_order": {"agree": 1, "disagree": 1, "too_close_to_tell": 1}, "mean_difference": 0.02, "mean_absolute_difference_as_percent_of_the_mean_size": 59.5, "mean_absolute_difference_in_changes_between_members_as_percent_of_their_mean_size": 97.7}}}, {"quantity": "the largest rise on the whole way from the reactants to the products, any desorption included, in eV", "methods_and_checks": [{"for": ["Cl"], "about": "Plane-wave PAW DFT on slabs in the DFT code, with no zero-point terms. A learned potential proposed the structures, r²SCAN+rVV10 converged them, and any other method is a single point on those. This sort of step missed our check against measurements. Against 4 measured apparent activation energies, of silanes with silica's OH and of water with Al–CH₃, with zero-point terms added, r²SCAN+rVV10 was off by 0.27 eV on average (31% of their mean size), and too low in 2. On the same structures the error was 0.26 eV (30%) in HSE06-D3(BJ), 0.28 eV (33%) in rev-vdW-DF2, 0.48 eV (56%) in RPBE. Of 5 differences over 0.3 eV between those cases, r²SCAN+rVV10 had the right sign in 3, and was off by 0.45 eV (55%) on average. One reference was measured in supercritical CO₂, and one is our slope through two measured rates. No barrier of a metal precursor, or on a nitride, was checked. As a rough test of energies, one molecule's ligand exchanges in r²SCAN+rVV10 released this share of a whole cycle's measured heat, which includes the film's condensation: 72% for Al₂O₃. RPBE has no dispersion term, so can put a state that dispersion binds, as it does a large adsorbed molecule, far too high. The methods' agreement is therefore also counted without it. A value “on a cluster” is a hybrid's on the slab, corrected to the named method on a cluster that is cut from it, and so isn't independent of that hybrid's."}, {"for": ["NEtMe", "NMe₂"], "about": "Plane-wave PAW DFT on slabs in the DFT code, with no zero-point terms. A learned potential proposed the structures, r²SCAN+rVV10 converged them, and any other method is a single point on those. This sort of step missed our check against measurements. Against 4 measured apparent activation energies, of silanes with silica's OH and of water with Al–CH₃, with zero-point terms added, r²SCAN+rVV10 was off by 0.27 eV on average (31% of their mean size), and too low in 2. On the same structures the error was 0.26 eV (30%) in HSE06-D3(BJ), 0.28 eV (33%) in rev-vdW-DF2, 0.48 eV (56%) in RPBE. Of 5 differences over 0.3 eV between those cases, r²SCAN+rVV10 had the right sign in 3, and was off by 0.45 eV (55%) on average. One reference was measured in supercritical CO₂, and one is our slope through two measured rates. No barrier of a metal precursor, or on a nitride, was checked. As a rough test of energies, one molecule's ligand exchanges in r²SCAN+rVV10 released this share of a whole cycle's measured heat, which includes the film's condensation: 72% for Al₂O₃. RPBE has no dispersion term, so can put a state that dispersion binds, as it does a large adsorbed molecule, far too high. The methods' agreement is therefore also counted without it."}], "members": [{"member": "Cl", "note": "Its own record lists a doubt. Its first exchange was kept to paired silanols, and so may be at another site than that exchange's own record has. Its path starts with a bond already parted, so its barrier may be only a later part's. It lies at whichever site of one amorphous patch its own search chose, so a difference from another member can be that of their sites.", "r²SCAN+rVV10": 0.92, "CCSD(T) on a cluster": 0.8, "HSE06-D3(BJ)": 0.8, "rev-vdW-DF2": 0.7, "RPBE": 0.32, "ωB97M-V": 0.84}, {"member": "NEtMe", "note": "Its own record lists a doubt. Its step draws two distant sites together, and its energies may be far lower at a closer pair. Its first exchange was kept to paired silanols, and so may be at another site than that exchange's own record has. It lies at whichever site of one amorphous patch its own search chose, so a difference from another member can be that of their sites.", "r²SCAN+rVV10": 0.72, "HSE06-D3(BJ)": 0.61, "rev-vdW-DF2": 0.6, "RPBE": 0.27, "ωB97M-V": 0.78}, {"member": "NMe₂", "note": "Other bonds changed too, so its value isn't this step's."}], "agreement": {"margin": 0.03, "all methods but CCSD(T) on a cluster and RPBE": {"on_each_member's_sign": {"agree": 2, "disagree": 0}, "on_each_pair's_order": {"agree": 1, "disagree": 0}}, "all methods": {"on_each_member's_sign": {"agree": 2, "disagree": 0}, "on_each_pair's_order": {"agree": 1, "disagree": 0}}, "HSE06-D3(BJ) against r²SCAN+rVV10": {"on_each_member's_sign": {"agree": 2, "disagree": 0}, "on_each_pair's_order": {"agree": 1, "disagree": 0}, "mean_difference": -0.115, "mean_absolute_difference_as_percent_of_the_mean_size": 14.0, "mean_absolute_difference_in_changes_between_members_as_percent_of_their_mean_size": 5.0}, "rev-vdW-DF2 against r²SCAN+rVV10": {"on_each_member's_sign": {"agree": 2, "disagree": 0}, "on_each_pair's_order": {"agree": 1, "disagree": 0}, "mean_difference": -0.17, "mean_absolute_difference_as_percent_of_the_mean_size": 20.7, "mean_absolute_difference_in_changes_between_members_as_percent_of_their_mean_size": 50.0}, "ωB97M-V against r²SCAN+rVV10": {"on_each_member's_sign": {"agree": 2, "disagree": 0}, "on_each_pair's_order": {"agree": 1, "disagree": 0}, "mean_difference": -0.01, "mean_absolute_difference_as_percent_of_the_mean_size": 8.5, "mean_absolute_difference_in_changes_between_members_as_percent_of_their_mean_size": 70.0}, "RPBE against r²SCAN+rVV10": {"on_each_member's_sign": {"agree": 2, "disagree": 0}, "on_each_pair's_order": {"agree": 1, "disagree": 0}, "mean_difference": -0.525, "mean_absolute_difference_as_percent_of_the_mean_size": 64.0, "mean_absolute_difference_in_changes_between_members_as_percent_of_their_mean_size": 75.0}}}, {"quantity": "the reaction energy, in eV", "methods_and_checks": [{"for": ["Cl"], "about": "Plane-wave PAW DFT on slabs in the DFT code, with no zero-point terms. A learned potential proposed the structures, r²SCAN+rVV10 converged them, and any other method is a single point on those. This sort of step missed our check against measurements. Against 4 measured apparent activation energies, of silanes with silica's OH and of water with Al–CH₃, with zero-point terms added, r²SCAN+rVV10 was off by 0.27 eV on average (31% of their mean size), and too low in 2. On the same structures the error was 0.26 eV (30%) in HSE06-D3(BJ), 0.28 eV (33%) in rev-vdW-DF2, 0.48 eV (56%) in RPBE. Of 5 differences over 0.3 eV between those cases, r²SCAN+rVV10 had the right sign in 3, and was off by 0.45 eV (55%) on average. One reference was measured in supercritical CO₂, and one is our slope through two measured rates. No barrier of a metal precursor, or on a nitride, was checked. As a rough test of energies, one molecule's ligand exchanges in r²SCAN+rVV10 released this share of a whole cycle's measured heat, which includes the film's condensation: 72% for Al₂O₃. RPBE has no dispersion term, so can put a state that dispersion binds, as it does a large adsorbed molecule, far too high. The methods' agreement is therefore also counted without it. A value “on a cluster” is a hybrid's on the slab, corrected to the named method on a cluster that is cut from it, and so isn't independent of that hybrid's."}, {"for": ["NEtMe", "NMe₂"], "about": "Plane-wave PAW DFT on slabs in the DFT code, with no zero-point terms. A learned potential proposed the structures, r²SCAN+rVV10 converged them, and any other method is a single point on those. This sort of step missed our check against measurements. Against 4 measured apparent activation energies, of silanes with silica's OH and of water with Al–CH₃, with zero-point terms added, r²SCAN+rVV10 was off by 0.27 eV on average (31% of their mean size), and too low in 2. On the same structures the error was 0.26 eV (30%) in HSE06-D3(BJ), 0.28 eV (33%) in rev-vdW-DF2, 0.48 eV (56%) in RPBE. Of 5 differences over 0.3 eV between those cases, r²SCAN+rVV10 had the right sign in 3, and was off by 0.45 eV (55%) on average. One reference was measured in supercritical CO₂, and one is our slope through two measured rates. No barrier of a metal precursor, or on a nitride, was checked. As a rough test of energies, one molecule's ligand exchanges in r²SCAN+rVV10 released this share of a whole cycle's measured heat, which includes the film's condensation: 72% for Al₂O₃. RPBE has no dispersion term, so can put a state that dispersion binds, as it does a large adsorbed molecule, far too high. The methods' agreement is therefore also counted without it."}], "members": [{"member": "Cl", "note": "Its own record lists a doubt. Its first exchange was kept to paired silanols, and so may be at another site than that exchange's own record has. Its path starts with a bond already parted, so its barrier may be only a later part's. It lies at whichever site of one amorphous patch its own search chose, so a difference from another member can be that of their sites.", "r²SCAN+rVV10": 0.92, "CCSD(T) on a cluster": 0.8, "HSE06-D3(BJ)": 0.8, "rev-vdW-DF2": 0.7, "RPBE": 0.13, "ωB97M-V": 0.84}, {"member": "NEtMe", "note": "Its own record lists a doubt. Its step draws two distant sites together, and its energies may be far lower at a closer pair. In RPBE another of its products lies lower. Its first exchange was kept to paired silanols, and so may be at another site than that exchange's own record has. It lies at whichever site of one amorphous patch its own search chose, so a difference from another member can be that of their sites.", "r²SCAN+rVV10": -0.11, "HSE06-D3(BJ)": -0.14, "rev-vdW-DF2": -0.14, "RPBE": -0.76, "ωB97M-V": -0.15}, {"member": "NMe₂", "note": "Its own record lists a doubt. Its step draws two distant sites together, and its energies may be far lower at a closer pair. Its first exchange was kept to paired silanols, and so may be at another site than that exchange's own record has. It lies at whichever site of one amorphous patch its own search chose, so a difference from another member can be that of their sites.", "r²SCAN+rVV10": -0.18, "HSE06-D3(BJ)": -0.19, "rev-vdW-DF2": -0.2, "RPBE": -0.57, "ωB97M-V": -0.24}], "agreement": {"margin": 0.03, "all methods but CCSD(T) on a cluster and RPBE": {"on_each_member's_sign": {"agree": 3, "disagree": 0}, "on_each_pair's_order": {"agree": 3, "disagree": 0}}, "all methods": {"on_each_member's_sign": {"agree": 3, "disagree": 0}, "on_each_pair's_order": {"agree": 2, "disagree": 1}}, "HSE06-D3(BJ) against r²SCAN+rVV10": {"on_each_member's_sign": {"agree": 3, "disagree": 0}, "on_each_pair's_order": {"agree": 3, "disagree": 0}, "mean_difference": -0.0533, "mean_absolute_difference_as_percent_of_the_mean_size": 13.2, "mean_absolute_difference_in_changes_between_members_as_percent_of_their_mean_size": 10.0}, "rev-vdW-DF2 against r²SCAN+rVV10": {"on_each_member's_sign": {"agree": 3, "disagree": 0}, "on_each_pair's_order": {"agree": 3, "disagree": 0}, "mean_difference": -0.09, "mean_absolute_difference_as_percent_of_the_mean_size": 22.3, "mean_absolute_difference_in_changes_between_members_as_percent_of_their_mean_size": 18.2}, "ωB97M-V against r²SCAN+rVV10": {"on_each_member's_sign": {"agree": 3, "disagree": 0}, "on_each_pair's_order": {"agree": 3, "disagree": 0}, "mean_difference": -0.06, "mean_absolute_difference_as_percent_of_the_mean_size": 14.9, "mean_absolute_difference_in_changes_between_members_as_percent_of_their_mean_size": 3.6}, "RPBE against r²SCAN+rVV10": {"on_each_member's_sign": {"agree": 3, "disagree": 0}, "on_each_pair's_order": {"agree": 2, "disagree": 1}, "mean_difference": -0.61, "mean_absolute_difference_as_percent_of_the_mean_size": 151.2, "mean_absolute_difference_in_changes_between_members_as_percent_of_their_mean_size": 36.4}}}]}